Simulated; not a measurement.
{"formula": "Cr3FeP4", "space_group": "Pm", "property": "relaxed structure and formation energy", "method": {"name": "r²SCAN", "program": "dft", "known_error": "On magnetic metals in our tests, it missed measured formation enthalpies by 0.08 eV per atom and volumes by 2% on average. Its competing phases and elements may have used any of our builds. Put on one zero, their energies agreed within 0.13 meV per atom in nine of ten, but about one magnetic run in fifty ended in another state."}, "notes": ["A learned potential took the relaxation's first steps, and DFT finished it. No distortion of lower symmetry was looked for, except any that an order of spins or orbitals brings, so the crystal may be unstable against one.", "The hull is built from a list of measured and predicted phases of these elements, in the same method. Most of those were relaxed by a learned potential and then loosely by DFT, which in a few left the potential's cell as it was.", "In our tests the cohesive energies of 22 transition metals missed by 0.4 eV per atom on average, and a compound carries its elements' errors in proportion.", "The states at the Fermi level are averaged over about 0.1 eV.", "A label such as Cr1 counts that element's sites, in the structure's order.", "Our list of phases has no other structure of this formula, so none was compared.", "r²SCAN puts the magnetic metals Cr, Fe and Co too low in energy beside many of their compounds, so one that has been made can seem unstable, most of all where that element is among its competing phases. In our tests, the formation energies of CoSb, Co₂P, Zr₂Co, HfCo₂, FeGe, FeSi and Cr₃Si lay about 0.1 to 0.2 eV per atom above measured ones, but those of Pt's alloys with Cr or Fe (CrPt₃, FePt, FePt₃ and Fe₃Pt) lay about as far below.", "r²SCAN can give a metal moments that are too large, or that the real one lacks, and can choose the wrong order."], "caution": "Some of these results are doubtful; see the notes after them.", "structure": {"cell": {"a": 5.241, "b": 3.388, "c": 5.878, "beta": 90.27}, "sites": [["Cr", "1a", 0, 0, 0], ["Cr", "1a", 0.4981, 0, 0.911], ["Cr", "1b", 0.0174, 0.5, 0.4057], ["Fe", "1b", 0.5132, 0.5, 0.4979], ["P", "1a", 0.331, 0, 0.2915], ["P", "1a", 0.7994, 0, 0.6212], ["P", "1b", 0.2044, 0.5, 0.7766], ["P", "1b", 0.6925, 0.5, 0.1362]], "relaxed_in": "r²SCAN", "before_relaxation": {"source": "a calculated one from the Open Quantum Materials Database", "space_group": "Pm", "cell": {"a": 5.304, "b": 3.047, "c": 5.94, "beta": 90}, "sites": [["Cr", "1a", 0, 0, 0], ["Cr", "1a", 0.4979, 0, 0.8919], ["Cr", "1b", 0.0135, 0.5, 0.3834], ["Fe", "1b", 0.5119, 0.5, 0.4994], ["P", "1a", 0.3216, 0, 0.2616], ["P", "1a", 0.8153, 0, 0.6272], ["P", "1b", 0.1891, 0.5, 0.7517], ["P", "1b", 0.6919, 0.5, 0.1306]]}}, "values": {"formation_energy_eV_per_atom": -0.483, "energy_above_hull_meV_per_atom": 58, "cohesive_energy_eV_per_atom": 4.07, "band_gap_eV": 0.0, "states_at_fermi_level_per_eV_per_atom": 0.34, "unenhanced_sommerfeld_coefficient_mJ_per_K2_per_mol_of_atoms": 0.8, "density_g_per_cm3": 5.34, "volume_Å3_per_atom": 13.05, "magnetic_order": "ferrimagnetic", "kind_of_order_is_decided_in_this_method": false, "net_moment_μB_per_formula_unit": 2.37, "dimensions_of_bonding": 3, "is_polar": true, "nearest_neighbours_Å": {"Fe–P": 2.29, "Cr–P": 2.32}, "neighbours": {"Cr1": "6 P at 2.40 to 2.47 Å and 4 Cr (1 at 2.66, 1 at 2.68 and 2 at 2.93 Å) [CrP₆ octahedron, angles 72 to 104°]", "Cr2 and Cr3": "6 P at 2.32 to 2.46 Å, 2 Cr at 2.66 to 2.93 Å and 2 Fe at 2.65 to 2.96 Å [CrP₆ octahedron, angles 69 to 108°]", "Fe": "6 P at 2.29 to 2.37 Å and 4 Cr (1 at 2.65, 1 at 2.70 and 2 at 2.96 Å) [FeP₆ octahedron, angles 72 to 103°]", "P1": "2 Fe at 2.29 Å, 4 Cr (1 at 2.41, 1 at 2.43 and 2 at 2.46 Å) and 2 P at 2.70 Å", "P2": "4 Cr (1 at 2.33, 2 at 2.41 and 1 at 2.46 Å) and 2 Fe at 2.37 Å", "P3": "1 Fe at 2.31 Å and 5 Cr (1 at 2.39, 2 at 2.40 and 2 at 2.42 Å)", "P4": "5 Cr (1 at 2.32, 2 at 2.38 and 2 at 2.47 Å), 1 Fe at 2.33 Å and 2 P at 2.70 Å"}, "shortest_distances_of_other_pairs_Å": {"Fe–Fe": 3.39}, "lowest_mixture_of_other_formulas": [{"formula": "CrP", "space_group": "Pnma", "share_of_atoms": 0.75, "formation_energy_eV_per_atom": -0.571, "structure_is_from": "the Materials Project"}, {"formula": "FeP", "space_group": "Pnma", "share_of_atoms": 0.25, "formation_energy_eV_per_atom": -0.45, "structure_is_from": "the Materials Project"}], "energy_above_that_mixture_meV_per_atom": 58}, "notes_on_the_results": {"notes": ["Through its 6 P, Cr1 shares faces with 2 Cr, edges with 6 Cr, and corners with 4 Cr (Cr–P–Cr 126 to 127°) and 8 Fe. Through its 6 P, Cr2 shares faces with 2 Cr, edges with 2 Cr and 4 Fe, and corners with 12 Cr (Cr–P–Cr 120 to 135°). Through its 6 P, Cr3 shares faces with 2 Fe, edges with 6 Cr, and corners with 8 Cr (Cr–P–Cr 120 to 135°) and 4 Fe. Through its 6 P, Fe shares faces with 2 Cr, edges with 4 Cr and 2 Fe, and corners with 12 Cr.", "The formation energy is relative to antiferromagnetic bcc Cr, ferromagnetic bcc Fe and black P (measured enthalpies usually start from red P or else from white P, which lies higher).", "The magnetic order is undecided, since the lowest states are too close to rank with confidence."]}, "run_times": {"relaxation_and_ground_state": ["The learned potential PET-OMat, first guess at the structure, which DFT may not use (8 atoms): 11 s on 4 vCPUs (AMD EPYC).", "r²SCAN single point, 2 runs (8 atoms): 13 s (90 k-points, spin-polarised) and 15 s (450 k-points, light settings) on 4 vCPUs (AMD EPYC).", "r²SCAN single point, 73 runs (spin-polarised): from 9 s (8 atoms, 400 k-points, light settings) to 51 s (16 atoms, 480 k-points) on 16 vCPUs (AMD EPYC), summing to 22 min.", "r²SCAN relaxation, 13 runs (spin-polarised): from 12 s (8 atoms, 360 k-points, 2 steps) to 81 s (8 atoms, 378 k-points, 12 steps) on 16 vCPUs (AMD EPYC), summing to 7.7 min.", "r²SCAN single point with band energies (8 atoms, 840 k-points, bands at 547 k-points, spin-polarised): 32 s on 16 vCPUs (AMD EPYC).", "Together these used 8.2 vCPU-hours."]}}